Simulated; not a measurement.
{"formula": "ZrNiCuAl", "space_group": "F-43m", "property": "relaxed structure and formation energy", "method": {"name": "r²SCAN", "program": "dft", "known_error": "On alloys and other crystals with few anions or none in our tests, it missed measured formation enthalpies by 0.05 eV per atom and volumes by 1.5% on average. Its competing phases and elements may have used any of our builds. Put on one zero, their energies agreed within 0.13 meV per atom in nine of ten, but about one magnetic run in fifty ended in another state."}, "notes": ["A learned potential took the relaxation's first steps, and DFT finished it. No distortion of lower symmetry was looked for, except any that an order of spins or orbitals brings, so the crystal may be unstable against one.", "The hull is built from a list of measured and predicted phases of these elements, in the same method. Most of those were relaxed by a learned potential and then loosely by DFT, which in a few left the potential's cell as it was.", "In our tests the cohesive energies of 22 transition metals missed by 0.4 eV per atom on average, and a compound carries its elements' errors in proportion.", "The states at the Fermi level are averaged over about 0.1 eV.", "The formation energy is relative to ω-Zr (lower in r²SCAN than its usual form), ferromagnetic fcc Ni, fcc Cu and fcc Al.", "Our list of phases has no other structure of this formula, so none was compared."], "structure": {"cell": {"a": 6.139}, "sites": [["Zr", "4a", 0, 0, 0], ["Ni", "4c", 0.25, 0.25, 0.25], ["Cu", "4d", 0.75, 0.75, 0.75], ["Al", "4b", 0.5, 0.5, 0.5]], "relaxed_in": "r²SCAN", "before_relaxation": {"source": "a calculated one from the Open Quantum Materials Database", "space_group": "F-43m", "cell": {"a": 6.183}, "sites": [["Zr", "4a", 0, 0, 0], ["Ni", "4c", 0.25, 0.25, 0.25], ["Cu", "4d", 0.75, 0.75, 0.75], ["Al", "4b", 0.5, 0.5, 0.5]]}}, "values": {"formation_energy_eV_per_atom": -0.516, "energy_above_hull_meV_per_atom": 12, "cohesive_energy_eV_per_atom": 4.97, "band_gap_eV": 0.0, "states_at_fermi_level_per_eV_per_atom": 0.39, "unenhanced_sommerfeld_coefficient_mJ_per_K2_per_mol_of_atoms": 0.92, "density_g_per_cm3": 6.9, "volume_Å3_per_atom": 14.46, "magnetic_order": "none", "dimensions_of_bonding": 3, "is_polar": false, "nearest_neighbours_Å": {"Ni–Al": 2.66, "Zr–Cu": 2.66, "Zr–Ni": 2.66}, "neighbours": {"Zr": "4 Ni at 2.66 Å, 4 Cu at 2.66 Å and 6 Al at 3.07 Å", "Ni": "4 Zr at 2.66 Å, 4 Al at 2.66 Å and 6 Cu at 3.07 Å", "Cu": "4 Zr at 2.66 Å, 4 Al at 2.66 Å and 6 Ni at 3.07 Å", "Al": "4 Ni at 2.66 Å, 4 Cu at 2.66 Å and 6 Zr at 3.07 Å"}, "lowest_mixture_of_other_formulas": [{"formula": "Zr2Ni3CuAl2", "space_group": "P3m1", "share_of_atoms": 0.525, "formation_energy_eV_per_atom": -0.584, "structure_is_from": "OQMD"}, {"formula": "Zr6Cu16Al7", "space_group": "Fm-3m", "share_of_atoms": 0.272, "formation_energy_eV_per_atom": -0.39, "structure_is_from": "the Materials Project"}, {"formula": "ZrNiAl", "space_group": "P-62m", "share_of_atoms": 0.159, "formation_energy_eV_per_atom": -0.677, "structure_is_from": "the Materials Project"}, {"formula": "Zr14Cu51", "space_group": "P-6", "share_of_atoms": 0.044, "formation_energy_eV_per_atom": -0.176, "structure_is_from": "the Materials Project"}], "energy_above_that_mixture_meV_per_atom": 12}, "notes_on_the_results": {"notes": ["No lower state came from starting with parallel or opposed spins."]}, "run_times": {"relaxation_and_ground_state": ["The learned potential PET-OMat, first guess at the structure, which DFT may not use (4 atoms): 12 s on 4 vCPUs (AMD EPYC).", "r²SCAN single point, 7 runs: from 3 s (4 atoms, 8×8×8 k-mesh, light settings) to 16 s (8 atoms, 256 k-points, spin-polarised, light settings) on 4 vCPUs (AMD EPYC), summing to 58 s.", "r²SCAN relaxation, 2 runs (4 atoms, 4 steps): 10 s (9×9×9 k-mesh) and 15 s (15×15×15 k-mesh) on 4 vCPUs (AMD EPYC).", "r²SCAN single point with band energies (4 atoms, 9×9×9 k-mesh, bands at 132 k-points): 7 s on 4 vCPUs (AMD EPYC).", "Together these used 6.8 vCPU-minutes."]}}